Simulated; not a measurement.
{"formula": "BaMnMo2O8", "space_group": "R-3", "property": "magnetic ground state among collinear orders", "method": {"name": "r²SCAN+U (U = 1.7 eV on Mn and 2.7 eV on Mo)", "program": "dft", "known_error": "On oxides and halides with a U in our tests, it told rightly whether a magnet has a net moment or is an antiferromagnet in 158 of 184, missed measured ordered moments by 0.3 μB on average, and gave an order to 10 of 11 that really have none. Its competing phases and elements may have used any of our builds. Put on one zero, their energies agreed within 0.13 meV per atom in nine of ten, but about one magnetic run in fifty ended in another state."}, "notes": ["The moments are spins alone, and a site's is that within a sphere whose radius is about 0.4 of its atom's shortest bond.", "In our tests on oxides of divalent Mn or Ni, the gap in r²SCAN with a U was mostly too narrow, by up to 1.8 eV.", "The nearest spins form triangles, whose three spins can't all be opposed. So a non-collinear order, which this search leaves out, may be lower."], "caution": "Some of these results are doubtful; see the notes after them.", "values": {"magnetic_order": "antiferromagnetic", "kind_of_order_is_decided_in_this_method": true, "net_moment_μB_per_formula_unit": 0.0, "site_moments_μB": {"Mn": [4.23, -4.23]}, "list_of_orders": [{"order": "the ground state's order (spins opposed in 2/3 of the Mn–Mn pairs at 5.28 Å and 1/3 at 7.97 Å)", "energy_meV_per_magnetic_atom": -2.7}, {"order": "spins opposed in 2/3 of the Mn–Mn pairs at 5.28 Å and 2/3 at 7.97 Å", "energy_meV_per_magnetic_atom": -2.7}, {"order": "spins opposed in none of the Mn–Mn pairs at 5.28 Å and all at 7.97 Å", "energy_meV_per_magnetic_atom": 0.0}, {"order": "parallel spins", "energy_meV_per_magnetic_atom": 0}]}, "structure": {"cell": {"a": 5.277, "c": 22.092}, "sites": [["Ba", "3a", 0, 0, 0], ["Mn", "3b", 0, 0, 0.5], ["Mo", "6c", 0, 0, 0.243], ["O", "6c", 0, 0, 0.3227], ["O", "18f", 0.0015, 0.3263, 0.2228]], "relaxed_in": "r²SCAN+U (U = 1.7 eV on Mn and 2.7 eV on Mo)", "starting_structure": "a calculated one from the Alexandria database"}, "ground_state": {"method": "r²SCAN+U", "program": "dft", "energy_above_hull_meV_per_atom": 81}, "notes_on_the_results": {"notes": ["By their coarse meshes of k-points, the list's energies can be several meV off.", "Spins are opposed in 2/3 of the Mn–Mn pairs at 5.28 Å. The spins form alternating (101) layers, 4.5 Å apart.", "This is the lowest state found from four collinear starts. The list's distances and energies, per Mn, are from rougher runs with fewer k-points, on the structure relaxed from parallel spins. With the full k-points, and relaxed only where that promised a gain, this state lies 2.7 meV per Mn below parallel spins. Relaxing this order promised next to no gain, so its structure is the one to which the parallel start relaxed."]}}